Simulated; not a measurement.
{"formula": "HfO2", "space_group": "Pca2_1", "property": "point defect", "of": {"defect": "Pd on Hf's site"}, "method": {"name": "HSE06 supercell at one k-point, with the atoms relaxed from where r²SCAN left them after a search in PBEsol, and corrected for its size, with r²SCAN's changes of energy in a larger supercell of 192 atoms", "program": "VASP 6.6.1, with our DFT code for the band gap and the permittivities, and pydefect 0.10.1 for the correction", "known_error": "Twelve levels of V to Ni in five semiconductors, none an oxide or halide, lay 0.2 eV too near the valence band on average and up to 0.75; those tests had no larger supercell, no relaxation in the hybrid and no 4d or 5d guest. This method failed a later check on impurities of many sorts, though it would have passed without the cases in Ge. It missed 11 of 52 measured levels, and we allowed at most a fifth. With each missed one put at a band edge, it was off by 17% of the gap on average, and a guess of mid-gap by 24%. That leaves out 54 more, which it hadn't settled or hadn't been run for. Of the 33 in hosts other than Ge it missed 2, and was off by 9%, against that guess's 24%."}, "notes": ["Charges from +2 to −4 were calculated, in a supercell of 96 atoms whose images lie 10.5 Å apart. There, at one mean-value k-point, away from Γ, VASP relaxed 69 defect structures with PBEsol, and then, with r²SCAN, the best at each charge that the defect held. A relaxation stops, often at its first step in the second functional, once it is predicted to gain under 4 meV more in the first or 8 meV in the second, and that gain is counted. One that runs out of steps may have up to 50 meV left. The size correction (after Kumagai and Oba) uses a static permittivity of 19 to 24 by axis.", "VASP then relaxed the perfect cell and seven of the defect's structures in HSE06, on the same lattice. The perfect cell's atoms moved by up to 0.01 Å, which gained 0.02 eV, and the defect's structures were given the same moves beforehand. The valence-band top is the perfect cell's highest level, moved by r²SCAN's step from its k-point to the true top, and the gap of 6.1 eV is HSE06's by our DFT code. These values leave out spin–orbit coupling, which narrows the ground state's gap by 0.05 eV.", "Each charge's spin was chosen at a k-point that splits degenerate levels, and in PBEsol unless another came close there, so a higher one may be the true one. Only the nearest neighbours are listed, so longer bonds may be left out.", "The remaining notes are on the crystal's structure and ground state.", "The gap in r²SCAN is typically 20 to 30% too narrow, by our tests."], "caution": "Some of these results are doubtful; see the notes after them.", "structure": {"cell": {"a": 5.247, "b": 5.031, "c": 5.06}, "sites": [["Hf", "4a", 0.0325, 0.233, 0], ["O", "4a", 0.133, 0.43, 0.3602], ["O", "4a", 0.2321, 0.9611, 0.7499]], "relaxed_in": "r²SCAN", "starting_structure": "a calculated one from the Materials Project"}, "values": {"host_band_gap_eV": 6.08, "stable_charges": [2, 1, 0, -1, -2, -3, -4], "transition_levels": [{"charges": "+2/+1", "above_valence_band_eV": 0.52, "below_conduction_band_eV": 5.56}, {"charges": "+1/0", "above_valence_band_eV": 0.75, "below_conduction_band_eV": 5.33}, {"charges": "0/-1", "above_valence_band_eV": 1.91, "below_conduction_band_eV": 4.18}, {"charges": "-1/-2", "above_valence_band_eV": 2.77, "below_conduction_band_eV": 3.31}, {"charges": "-2/-3", "above_valence_band_eV": 3.82, "below_conduction_band_eV": 2.26}, {"charges": "-3/-4", "above_valence_band_eV": 4.45, "below_conduction_band_eV": 1.63}], "capture_of_a_carrier": {"charge_before": -1, "captures": "electron", "zero_phonon_line_eV": 3.31, "relaxation_energy_eV": 1.2, "mean_phonon_energy_meV": 61, "huang_rhys_factor": 19.7, "classical_barrier_to_nonradiative_capture_eV": 0.93, "emission_peak_if_radiative_eV": 2.11, "emission_width_at_300_K_eV": 0.7}}, "ground_state": {"method": "r²SCAN", "program": "our DFT code", "energy_above_hull_meV_per_atom": 20, "magnetic_order": "none"}, "notes_on_the_results": {"notes": ["With r²SCAN, VASP also relaxed the states that are stable or nearly so in a larger supercell, of 192 atoms whose images lie 14.3 Å apart, and corrected them likewise. That changed their energies by +0.08 eV at +2, +0.02 eV at +1, +0.01 eV at 0, −0.01 eV at −1, −0.01 eV at −2, −0.03 eV at −3 and +0.03 eV at −4. HSE06 wasn't run in that cell, and its energies at those charges are given the same changes.", "As the Fermi level rises through the gap, the defect's charge goes from +2 to +1, then 0, then −1, then −2, then −3, then −4. (+2/+1) lies 0.52 eV above the valence-band top and 5.56 eV below the conduction-band bottom. (+1/0) lies 0.75 eV above the valence-band top and 5.33 eV below the conduction-band bottom. (0/−1) lies 1.91 eV above the valence-band top and 4.18 eV below the conduction-band bottom. (−1/−2) lies 2.77 eV above the valence-band top and 3.31 eV below the conduction-band bottom. (−2/−3) lies 3.82 eV above the valence-band top and 2.26 eV below the conduction-band bottom. (−3/−4) lies 4.45 eV above the valence-band top and 1.63 eV below the conduction-band bottom.", "Counting from the valence-band top, the study from r²SCAN's energies, in the same gap, has (+2/+1) at 0.17 eV; (+1/0) at 0.80 eV; (0/−1) at 2.09 eV; (−1/−2) at 2.92 eV; (−2/−3) at 3.87 eV; (−3/−4) at 4.25 eV.", "At a charge of −2, it has 4 O at 2.01 to 2.15 Å, where Hf had 7 O at 2.03 to 2.25 Å (of which 3 O are now 2.61 to 2.83 Å away), and lies 0.3 Å off the site, and one O atom has moved 0.9 Å away from the defect's site. At a charge of −3, with one unpaired electron and 80% of the atoms' spin on one Pd, it has 5 O at 2.12 to 2.54 Å, where Hf had 7 O at 2.03 to 2.25 Å (of which 2 O are now 2.72 to 2.91 Å away), and lies 0.4 Å off the site, and one O atom has moved 0.9 Å away from the defect's site. At a charge of −1, with one unpaired electron and 66% of the atoms' spin on one Pd, it has 5 O at 2.02 to 2.16 Å, where Hf had 7 O at 2.03 to 2.25 Å (of which 2 O are now 2.57 to 2.77 Å away), and lies 0.3 Å off the site. At a charge of −4, it has 3 O at 2.06 to 2.32 Å, where Hf had 7 O at 2.03 to 2.25 Å (of which 4 O are now 2.68 to 3.66 Å away), and lies 1.2 Å off the site, and 2 O atoms have moved 0.6 to 0.8 Å off their sites. At a charge of 0, it has 6 O at 1.96 to 2.12 Å, where Hf had 7 O at 2.03 to 2.25 Å (of which 1 O is now 2.92 Å away), and lies 0.3 Å off the site.", "The defect's own relaxation in HSE06 gained 0.06 eV at +2, 0.05 eV at +1, 0.02 eV at 0, 0.02 eV at −1, 0.02 eV at −2, 0.03 eV at −3 and 0.02 eV at −4.", "At a charge of −1 the defect can capture an electron from the conduction-band bottom, which frees 3.31 eV. The atoms then move, by 3.8 amu^½ Å in mass-weighted distance, and give 1.20 eV to phonons, so the emission peaks at 2.11 eV. Of that relaxation, 0.33 eV is the correction for the cell's size, mostly for the ions' polarisation beyond it. The motion and its forces are only those within the cell. By the forces that set off that motion, the phonons' mean energy is 61 meV, and so the Huang–Rhys factor is 20. That makes the band 0.64 eV wide at half its height in the cold, and 0.70 eV at 300 K. The two states' parabolas cross 0.93 eV up, which is the classical barrier to capture without light. Any error in HSE06's gap passes into these energies. Stiff modes rule the phonons' mean energy, so the Huang–Rhys factor is a lower bound. This isn't the light of a transition within Pd's own d or f shells, which wasn't calculated. In our one test, HSE06 put the emission of C in GaN 0.6 eV too low.", "At a charge of 0 at least one starting structure didn't settle, or rearranged the whole cell, and is left out. Where Pd has a partly filled d or f shell, its levels are less sure, since its starting structures and spins come from semilocal functionals, and a hybrid too can misplace such a shell.", "The charge +1 is stable by only 0.11 eV, which is within this method's error, so it may not be stable at all. In the study in r²SCAN, the last hole at a charge of +2 is bound hardly more deeply, if at all, than one that traps itself in the perfect crystal, which gains 0.57 eV with its self-interaction avoided. So it may belong or pass to the host, and that charge may not be stable. HSE06 often makes so wide a gap too narrow, by a few tenths of an eV or, in the widest, by over 2 eV, so levels may lie further from one edge or both than is given, and one just inside the true gap may be missed.", "The functionals r²SCAN and HSE06 agree that this defect can turn positive (a donor level) or negative (an acceptor level), and that it is stable at a charge of +2, +1, 0, −1, −2, −3 and −4. A level counts here however deep it is, and needn't dope the crystal. Of the levels that can be compared, (+2/+1) differs most: r²SCAN and HSE06 put it 3% and 9% of the way up their gaps, and differ by 6% of the gap. These results aren't independent: the hybrid starts from r²SCAN's structures and spins and tries no other charge, and r²SCAN takes HSE06's band edges. The defect wasn't calculated in DD-RSH-CAM.", "Across a series of dopants on Hf's site in this crystal, r²SCAN, HSE06 and DD-RSH-CAM mostly agree on the trend of the levels that all three give as values. Among 10 dopants, 29 pairs of those levels have the same charges and lie at least 5% of the gap apart in some functional, and all three put 26 of these pairs in the same order. That leaves out any level that one of them doesn't settle, on which they may agree less. On whether a dopant can turn positive, negative, both or neither anywhere in the gap, they agree for 10 of the 10 whose stable charges all three give.", "The remaining notes are on the crystal's structure and ground state.", "The crystal lies 20 meV per atom above another structure of this formula, a measured one (COD 1528988) in space group P2_1/c."]}, "run_times": {"this_property": ["Our DFT code, r²SCAN single point (12 atoms, 96 k-points): 13 s on 4 vCPUs (AMD EPYC).", "Our DFT code, HSE06 single point with band energies (12 atoms, 36 k-points, bands at 10 k-points): 60 s on 16 vCPUs (AMD EPYC).", "Our DFT code, r²SCAN single point with band energies (12 atoms, 128 k-points, bands at 4 k-points): 17 s on 4 vCPUs (AMD EPYC).", "Our DFT code, r²SCAN DFPT Γ-point phonons, permittivity and Born charges with their ground state (12 atoms, 96 k-points, further k-points of its own for the field's response): 32 s on 16 vCPUs (AMD EPYC).", "pydefect, finite-size charge corrections, 69 runs: 1 to 4 s each on 4 vCPUs, summing to 2.8 min.", "Its runs, timed or not, include those on the perfect crystal, and the semilocal search for the defect's structures."]}}